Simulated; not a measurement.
{"defect": "interstitial C", "place": "2.5 Å into the amorphous SiO₂ from interface 1, monoclinic HfO₂(001) under amorphous SiO₂", "stack": "monoclinic HfO₂(001) on amorphous SiO₂", "series": ["interstitial C in a stack of monoclinic HfO₂(001) on amorphous SiO₂, by its depth at interface 1, monoclinic HfO₂(001) under amorphous SiO₂"], "model": "The clean cell has 267 atoms and is 11.5 × 11.6 Å in the plane. It repeats 13 Å of monoclinic HfO₂ and 14 Å of amorphous SiO₂, with no vacuum. The periodic stack has 13 Å of monoclinic HfO₂(001), at its own lattice, and 14 Å of amorphous SiO₂, with two abrupt interfaces and no hydrogen. The glass was melted and quenched between the crystal's faces, with springs to keep the crystal whole, on the learned potential NEP89, and then annealed on the learned potential PET-MAD, while a restraint kept the layers from polarising along the normal. This one was chosen from 8 that r²SCAN relaxed, by their energies, gaps, built-in fields and odd coordinations. r²SCAN aged it by keeping whichever of 377 local disturbances lowered it, and relaxed its atoms and its period. It is one model of many possible local structures.", "method": "Plane-wave PAW DFT in our DFT code, with waves that fade out about a cutoff of 510 eV and end at 561, the one k-point (¼, ¼, ¼) and 0.01 eV of Gaussian smearing. The meta-GGA r²SCAN and the screened hybrid HSE06 each relaxed all the atoms, at a fixed lattice. The learned potential PET-MAD, which knows no charge, relaxed 116 starts near this site and proposed 32 forms. Rough neutral single points, and then the relaxed states' orbitals, suggested which charges could be stable with the Fermi level between about -0.5 and 6.9 eV on HSE06's scale below. No charge past ±4 was tried, nor past ±2 in a cell that differs from the clean one only by an O atom or an added H. r²SCAN relaxed the likeliest forms, and some that were built by rule, with the charge +4, +3, +2, +1, 0, −1 or −2. In each charge that it held, it also relaxed any new form among the lowest two that another learned potential found from those forms and 32 or more distortions. That search had two rounds, whose starts and forms are counted together, repeats included. The second had more and other distortions, and handed up to twice as many forms to r²SCAN. In the end each charge's Gaussian was moved across the layers from the defect's centre, by its fitted dipole over that charge and by 4 Å at most. The dipole was fitted again there, and that correction is the one used unless it gave a lower energy. The forms were then ranked again. HSE06 relaxed the lowest of them and further starts, with the charge +4, +3, +2, +1, 0, −1 or −2. Each charge's lowest state was then solved again, in every functional, with a free spin and a search for lower electronic states. A charge counts only if it stays at the defect. Its periodic images are removed by this study's own solution of Komsa and Pasquarello's model, with a Gaussian charge and a fitted dipole between layers of calculated permittivity, lined up at the far atoms. As a check, HSE06 relaxed each state again in a cell of twice the area, without that search. A layer's band edges are calculated apart, in the same functional on a k-mesh, and lined up by the potential at its inner atoms. They are the bulk material's, and lack a thin layer's confinement, though a monolayer's are those of the lone sheet. A crystal's have r²SCAN's shift from spin–orbit coupling, which nothing else has, and a glass's lie in the tails of its bands. No energy has vibrations or temperature.", "known_errors": "Against 10 measured levels of dangling bonds at Si and SiC under SiO₂, HSE06 was 0.58 eV off on average (28% of the gap). That failed our check, as it did no better between like cases than predicting no change. On Si its +1/0 levels were on average 0.31 eV too low (28%), and its 0/−1 levels 0.13 eV too high (12%). Against 46 measured levels of main-group defects in bulk crystals, placed in the middle of such stacks' channels, HSE06 gave a value for 43, and was 0.13 eV off on average (7% of the gap). That missed our marks, but beat predicting no change between like cases. Against 24 measured levels of transition metals placed likewise, HSE06 was 0.18 eV off on average (13% of the gap). That passed our check. Against 9 measured levels in insulators, which are less surely assigned, HSE06 gave a value for 7, and was 0.54 eV off on average (8% of the insulator's calculated gap), mostly too low. That missed our marks, but beat predicting no change between like cases. Against 36 measured valence offsets at insulators, HSE06 was 0.73 eV off on average (36% of their size), mostly too low. That missed our marks, but beat predicting no change between like cases. HSE06's isotropic hyperfine couplings were a median of 22% from 9 measured ones. That missed our marks, but beat predicting no change between like cases. This stack's HSE06 barrier for holes from monoclinic HfO₂ into amorphous SiO₂, as a mean over its interfaces, is 0.44 eV (43%) under the median of 2 laboratories' measurements. A 4×4 k-mesh moved r²SCAN's formation energies of seven defects by up to 0.03 eV (about 1%) in a stack on Si that is 12 Å wide, and a Si vacancy's by 0.18 eV (about 5%) in one of 11 Å. The search for forms had one round unless the method says two, and it can miss a lower one, above all in a glass. After one round, a harder search put some charge over 0.1 eV lower in r²SCAN in 18 of 70 random defects, by 0.55 eV on average (19% of those formation energies) and up to 1.3. After two, a third round did so in 8 of 50 others, by 0.47 eV on average (23% of those formation energies) and up to 1.0. A state with fewer than two unpaired electrons had our DFT code's light search for lower electronic states, and its standard one lowered none of 180 such states. In 139 defects, VASP's r²SCAN levels on the same structures differed by 0.02 eV on average (0.8% of the first layer's HSE06 gap).", "notes": ["In HSE06 these atoms have left their sites in the clean stack, by up to 2.8 Å: in charge +4 and +3, Si163; in charge +2, +1, −1 and −2, O211; in charge 0, O237. The energies and levels of such a charge include that rearrangement.", "In charge +2 the atoms ended in different forms in HSE06 and r²SCAN, so part of their difference is one of structure.", "In HSE06's charge +4 and +2 the added atom has pushed one of the stack's own over 2 Å away. The place given is the added atom's, and the trap may lie several Å from it.", "The defect may have further levels in its own layer's wider gap, since a charge whose orbital lies in the bands of monoclinic HfO₂ can't be kept on it here.", "In charge +3 it lies 3.5 Å into the amorphous SiO₂ from interface 1, monoclinic HfO₂(001) under amorphous SiO₂."], "conventions": "Edges, levels and orbitals count from each functional's own valence edge of monoclinic HfO₂, where that layer comes nearest to the defect. A formation energy has the Fermi level there, and exchanges atoms with graphite. A solid element has its r²SCAN structure, a dense k-mesh, and no spin unless it's Cr, Mn, Fe, Co or Ni. Atoms keep their numbers in the clean stack. The near atoms' places count from the defect's centre, with z across the layers. Each is at its periodic image nearest that, so a bond may cross the cell's edge. An IAO charge is an atom's charge in our DFT code's intrinsic atomic orbitals. A distortion includes any shift of whole layers against each other, which so small a cell can exaggerate.", "band_edges_eV": {"HSE06": {"monoclinic HfO₂": {"valence": 0.0, "conduction": 5.68}, "amorphous SiO₂": {"valence": -0.55, "conduction": 6.93}}, "HISS": {"monoclinic HfO₂": {"valence": 0.0, "conduction": 6.51}, "amorphous SiO₂": {"valence": -0.62, "conduction": 7.92}}, "TASK": {"monoclinic HfO₂": {"valence": 0.0, "conduction": 5.51}, "amorphous SiO₂": {"valence": -0.48, "conduction": 8.02}}, "r²SCAN": {"monoclinic HfO₂": {"valence": 0.0, "conduction": 4.58}, "amorphous SiO₂": {"valence": -0.45, "conduction": 5.91}}, "G₀W₀ from HSE06, in the bulk crystal, on HSE06's scale, with no like correction to the defect's levels": {"known_error": "G₀W₀'s edges aren't shown to be better than the hybrids'.", "monoclinic HfO₂": {"valence": -0.84, "conduction": 5.76}}}, "lowest held charges as the Fermi level rises through the gap of monoclinic HfO₂": {"HSE06": ["+4", "+2", "+1", "0", "−1", "−2"], "HISS": ["+4", "+2", "+1", "−1", "−2"], "TASK": ["+4", "+2", "0", "−1", "−2"], "r²SCAN": ["+4", "+2", "+1", "−1", "−2"]}, "charge_transition_levels": [{"charges": "+4/+3", "eV": {"HSE06": 2.78, "HISS": 3.28, "TASK": 1.94, "r²SCAN": 1.82}, "against monoclinic HfO₂": {"in the gap": ["HSE06", "HISS", "TASK", "r²SCAN"]}, "in_HSE06": {"both_charges_can_be_the_lowest": false, "mass_weighted_distortion_angstrom_root_u": 12.6, "note": "The two charges differ in their bonds, so the distortion and any relaxation energy include that rebonding, which may have a barrier.", "from the edges of monoclinic HfO₂, eV": {"over_valence": 2.78, "under_conduction": 2.9}, "from the edges of amorphous SiO₂, eV": {"over_valence": 3.32, "under_conduction": 4.15}, "eV in a cell of twice the area": 2.85}}, {"charges": "+4/+2", "eV": {"HSE06": 2.12, "HISS": 2.62, "TASK": 1.37, "r²SCAN": 1.31}, "against monoclinic HfO₂": {"in the gap": ["HSE06", "HISS", "TASK", "r²SCAN"]}, "in_HSE06": {"both_charges_can_be_the_lowest": true, "mass_weighted_distortion_angstrom_root_u": 29.5, "note": "The two charges differ in their bonds, so the distortion and any relaxation energy include that rebonding, which may have a barrier.", "from the edges of monoclinic HfO₂, eV": {"over_valence": 2.12, "under_conduction": 3.57}, "from the edges of amorphous SiO₂, eV": {"over_valence": 2.66, "under_conduction": 4.81}, "eV in a cell of twice the area": 2.15}}, {"charges": "+3/+2", "eV": {"HSE06": 1.46, "HISS": 1.96, "TASK": 0.8, "r²SCAN": 0.81}, "against monoclinic HfO₂": {"in the gap": ["HSE06", "HISS", "TASK", "r²SCAN"]}, "in_HSE06": {"both_charges_can_be_the_lowest": false, "mass_weighted_distortion_angstrom_root_u": 24.1, "note": "The two charges differ in their bonds, so the distortion and any relaxation energy include that rebonding, which may have a barrier.", "from the edges of monoclinic HfO₂, eV": {"over_valence": 1.46, "under_conduction": 4.23}, "from the edges of amorphous SiO₂, eV": {"over_valence": 2.0, "under_conduction": 5.47}, "at the fixed atoms of charge +3": {"vertical_level_eV": 5.44, "relaxation_energy_eV": 3.98}, "eV in a cell of twice the area": 1.44}}, {"charges": "+2/+1", "eV": {"HSE06": 3.35, "HISS": 3.83, "TASK": 3.57, "r²SCAN": 2.44}, "against monoclinic HfO₂": {"in the gap": ["HSE06", "HISS", "TASK", "r²SCAN"]}, "in_HSE06": {"both_charges_can_be_the_lowest": true, "mass_weighted_distortion_angstrom_root_u": 23.5, "note": "The two charges differ in their bonds, so the distortion and any relaxation energy include that rebonding, which may have a barrier.", "from the edges of monoclinic HfO₂, eV": {"over_valence": 3.35, "under_conduction": 2.34}, "from the edges of amorphous SiO₂, eV": {"over_valence": 3.89, "under_conduction": 3.58}, "at the fixed atoms of charge +1": {"vertical_level_eV": 0.71, "relaxation_energy_eV": 2.64}, "eV in a cell of twice the area": 3.31}}, {"charges": "+1/0", "eV": {"HSE06": 3.7, "HISS": 4.6, "TASK": 2.52, "r²SCAN": 3.02}, "against monoclinic HfO₂": {"in the gap": ["HSE06", "HISS", "TASK", "r²SCAN"]}, "in_HSE06": {"both_charges_can_be_the_lowest": true, "mass_weighted_distortion_angstrom_root_u": 20.4, "note": "The two charges differ in their bonds, so the distortion and any relaxation energy include that rebonding, which may have a barrier.", "from the edges of monoclinic HfO₂, eV": {"over_valence": 3.7, "under_conduction": 1.98}, "from the edges of amorphous SiO₂, eV": {"over_valence": 4.25, "under_conduction": 3.23}, "at the fixed atoms of charge +1": {"vertical_level_eV": 5.68, "relaxation_energy_eV": 1.98}, "at the fixed atoms of charge 0": {"vertical_level_eV": 0.69, "relaxation_energy_eV": 3.01}, "eV in a cell of twice the area": 3.71}}, {"charges": "+1/−1", "eV": {"HSE06": 3.82, "HISS": 4.49, "TASK": 3.24, "r²SCAN": 3.02}, "against monoclinic HfO₂": {"in the gap": ["HSE06", "HISS", "TASK", "r²SCAN"]}}, {"charges": "0/−1", "eV": {"HSE06": 3.94, "HISS": 4.38, "TASK": 3.96, "r²SCAN": 3.01}, "against monoclinic HfO₂": {"in the gap": ["HSE06", "HISS", "TASK", "r²SCAN"]}, "in_HSE06": {"both_charges_can_be_the_lowest": true, "mass_weighted_distortion_angstrom_root_u": 15.1, "note": "The two charges differ in their bonds, so the distortion and any relaxation energy include that rebonding, which may have a barrier.", "from the edges of monoclinic HfO₂, eV": {"over_valence": 3.94, "under_conduction": 1.74}, "from the edges of amorphous SiO₂, eV": {"over_valence": 4.49, "under_conduction": 2.99}, "at the fixed atoms of charge 0": {"vertical_level_eV": 5.95, "relaxation_energy_eV": 2.02}, "at the fixed atoms of charge −1": {"vertical_level_eV": 1.74, "relaxation_energy_eV": 2.19}, "eV in a cell of twice the area": 3.92}}, {"charges": "−1/−2", "eV": {"HSE06": 4.92, "HISS": 5.72, "TASK": 4.35, "r²SCAN": 4.1}, "against monoclinic HfO₂": {"in the gap": ["HSE06", "HISS", "TASK", "r²SCAN"]}, "in_HSE06": {"both_charges_can_be_the_lowest": true, "mass_weighted_distortion_angstrom_root_u": 11.7, "note": "The two charges differ in their bonds, so the distortion and any relaxation energy include that rebonding, which may have a barrier.", "from the edges of monoclinic HfO₂, eV": {"over_valence": 4.92, "under_conduction": 0.77}, "from the edges of amorphous SiO₂, eV": {"over_valence": 5.46, "under_conduction": 2.01}, "at the fixed atoms of charge −2": {"vertical_level_eV": 2.68, "relaxation_energy_eV": 2.24}, "eV in a cell of twice the area": 4.92}}], "U = E(q+1) + E(q−1) − 2E(q), in eV, by q": {"+3": {"HSE06": -1.32, "HISS": -1.32, "TASK": -1.14, "r²SCAN": -1.01}, "+2": {"HSE06": 1.89, "HISS": 1.88, "TASK": 2.77, "r²SCAN": 1.63}, "+1": {"HSE06": 0.35, "HISS": 0.76, "TASK": -1.06, "r²SCAN": 0.58}, "0": {"HSE06": 0.24, "HISS": -0.21, "TASK": 1.45, "r²SCAN": 0.0}, "−1": {"HSE06": 0.98, "HISS": 1.34, "TASK": 0.38, "r²SCAN": 1.09}}, "agreement_of_the_functionals": {"formation_energies_of_one_sign": "6 of 7"}, "run_times": ["r²SCAN relaxation in our DFT code (267 atoms): 128 s on 16 vCPUs (AMD EPYC).", "search of the defect's forms with the learned potential PET-MAD, 2 runs (268 atoms): 793 to 1,230 s each on 16 vCPUs (AMD EPYC).", "r²SCAN single point with a search for lower states in our DFT code (267 atoms): 174 s on 32 vCPUs (AMD EPYC).", "r²SCAN rough single points on the proposed forms in our DFT code, 8 runs (268 atoms): 307 to 400 s each on 16 vCPUs (AMD EPYC 9755, Intel Xeon 6975P-C).", "r²SCAN relaxation in our DFT code, 54 runs (267 to 268 atoms): 14 to 59 s each on one H100.", "relaxations with a learned potential, and not DFT, 14 runs (268 atoms): 11 to 20 s each on one shared H100.", "r²SCAN single point with a search for lower states in our DFT code, 10 runs (268 atoms): 19 to 32 s each on one H100.", "HSE06 relaxation in our DFT code (267 atoms): 445 s on 32 vCPUs (AMD EPYC).", "HSE06 single point with a search for lower states in our DFT code (267 atoms): 61 s on one H200.", "HSE06 relaxation in our DFT code, 16 runs (268 to 535 atoms): 21 to 167 s each on one H100.", "HSE06 single point with a search for lower states in our DFT code, 16 runs (268 atoms): 59 to 474 s each on one H100.", "HISS single point with a search for lower states in our DFT code, 7 runs (268 atoms): 73 to 116 s each on one H100.", "HISS single point with a search for lower states in our DFT code (267 atoms): 89 s on one H200.", "TASK single point with a search for lower states in our DFT code, 7 runs (268 atoms): 19 to 36 s each on one H100.", "TASK single point with a search for lower states in our DFT code (267 atoms): 20 s on one H200."]}